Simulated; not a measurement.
{"material": "amorphous AlBO₃ on GaN", "family": "amorphous insulators on GaN and silicon carbide", "design": {"channel": "GaN", "host": "Al", "guest": "B", "share": 0.5, "nitrogen": 0}, "what": "one cell of amorphous AlBO₃", "formula": "Al26B26O78", "method": "Quenched from the melt with the learned potential PET-MAD, which also gave the vibrations, and relaxed with its cell in r²SCAN (our DFT code). The gap with vibrations is from one snapshot, so its difference from the gap at rest is noisy. A gap is at Γ. It passes over one filled level for every 20 anions, and up to as many empty ones that are spread over fewer than ten atoms. The optical permittivity is from r²SCAN in VASP.", "check_against_measurements": {"summary": "Barriers for holes were compared with 18 photoemission values from three groups, mostly of simple oxides on GaN. A change of insulator within one group's values was 0.63 eV off, against 1.03 eV for predicting no change, but among the metal oxides alone it was hardly better than predicting no change. Barriers for electrons failed the same check (1.6 eV off, no better than no change), and oxynitrides, the interface's own dipole and the other properties are unchecked.", "properties": {"barrier for holes": {"bar": "missed, with an error in a change of 0.63 eV, where 0.5 was allowed and predicting no change gives 1.03", "least_change_taken_as_resolved": "0.65 eV"}}, "failed": {"barrier for electrons": "an error in a change of 1.63 eV, against a bar of 0.50 and 1.60 for predicting no change"}}, "known_limit": "Against 12 measured cases on GaN and SiC, ten of this method's conduction edges were within about 0.8 eV, as often high as low. MgO's was about 3 eV too low, and that of an oxide of Al and Ti 1.5 eV too high. So a change in the barrier for electrons between insulators was no better than predicting none.", "caveats": ["By our own rule, a cell is partly crystallised if its cations' strongest Bragg peak is over half a perfect crystal's. Glassy ones have 0.15 to 0.4 of it, and some lie between.", "The hybrid's gaps of these glasses can miss those of real films by about 2 eV either way. Silica's is 9.9 eV against a measured 8.9 (Afanas'ev and Stesmans, 2000), and MgO's barriers on GaN are 2.3 eV for holes and 0.1 for electrons, against a measured 1.2 and 2.8 (Supardan and colleagues, 2019)."], "quench_ps": 14.1, "partly_crystallised": false, "density_g_cm3": 2.336, "optical_permittivity_zz": 2.37, "gap_ev": {"r2scan": 5.189, "hse06": 6.335, "dielectric_dependent_pbe0": 8.854, "dielectric_dependent_pbe0_with_vibrations": 8.604}, "cations": {"Al": {"anions_around": 4.423, "median_bond_angstrom": 1.809}, "B": {"anions_around": 3.077, "median_bond_angstrom": 1.377}}, "largest_force_left_ev_angstrom": 0.041, "structure_from_learned_potential": {"lattice_angstrom": [[11.738, 0.0, 0.0], [0.0, 11.738, 0.0], [0.0, 0.0, 11.738]], "sites_fractional": [["B", 0.1902, 0.7235, 0.6112], ["O", 0.866, 0.0204, 0.8021], ["O", 0.7024, 0.8301, 0.4086], ["Al", 0.753, 0.6873, 0.783], ["B", 0.362, 0.1632, 0.5484], ["Al", 0.4915, 0.6159, 0.1722], ["O", 0.4619, 0.3542, 0.3489], ["O", 0.9387, 0.365, 0.9627], ["B", 0.1489, 0.7014, 0.1229], ["O", 0.6662, 0.2103, 0.5227], ["O", 0.3342, 0.0194, 0.8331], ["Al", 0.4374, 0.5205, 0.9214], ["O", 0.4129, 0.3878, 0.9704], ["O", 0.5082, 0.6184, 0.0144], ["B", 0.6759, 0.2939, 0.2439], ["O", 0.4483, 0.684, 0.6721], ["O", 0.0843, 0.7179, 0.5606], ["O", 0.1256, 0.6472, 0.2273], ["Al", 0.7359, 0.0862, 0.4591], ["O", 0.8579, 0.1822, 0.4553], ["O", 0.9524, 0.681, 0.4026], ["O", 0.7047, 0.6095, 0.3576], ["B", 0.4898, 0.6463, 0.5672], ["O", 0.9382, 0.5575, 0.8994], ["O", 0.7135, 0.3371, 0.3432], ["B", 0.1827, 0.9347, 0.3745], ["O", 0.977, 0.0888, 0.5985], ["Al", 0.2292, 0.5371, 0.2554], ["O", 0.8407, 0.5898, 0.5482], ["O", 0.1821, 0.4069, 0.2138], ["Al", 0.7055, 0.8783, 0.9431], ["O", 0.8698, 0.8354, 0.5915], ["Al", 0.8485, 0.9764, 0.1434], ["B", 0.3948, 0.2812, 0.9315], ["B", 0.7583, 0.5339, 0.6057], ["B", 0.9325, 0.4431, 0.8803], ["O", 0.8223, 0.5201, 0.2333], ["B", 0.5519, 0.2263, 0.5372], ["Al", 0.7266, 0.1865, 0.0565], ["O", 0.7494, 0.9982, 0.5903], ["B", 0.6074, 0.6819, 0.9775], ["Al", 0.4401, 0.0988, 0.7635], ["Al", 0.8577, 0.5668, 0.3911], ["O", 0.233, 0.8145, 0.6635], ["B", 0.107, 0.3232, 0.206], ["O", 0.8415, 0.9292, 0.9971], ["O", 0.1269, 0.0123, 0.7909], ["O", 0.1758, 0.99, 0.2665], ["Al", 0.2811, 0.1786, 0.1159], ["O", 0.9098, 0.2851, 0.6073], ["O", 0.38, 0.2243, 0.2109], ["O", 0.7666, 0.2856, 0.1659], ["O", 0.8499, 0.1389, 0.977], ["B", 0.48, 0.8567, 0.2098], ["O", 0.5142, 0.5305, 0.5533], ["Al", 0.8637, 0.3736, 0.261], ["B", 0.417, 0.6088, 0.7523], ["Al", 0.2078, 0.6891, 0.9005], ["B", 0.5907, 0.2797, 0.8639], ["Al", 0.9989, 0.0685, 0.7448], ["Al", 0.2162, 0.0792, 0.9182], ["Al", 0.0997, 0.6981, 0.378], ["O", 0.7062, 0.056, 0.1376], ["O", 0.191, 0.5758, 0.4059], ["O", 0.5672, 0.043, 0.7218], ["Al", 0.239, 0.9142, 0.1447], ["O", 0.5138, 0.3292, 0.5832], ["O", 0.4833, 0.5117, 0.7741], ["O", 0.6608, 0.0643, 0.3347], ["O", 0.8886, 0.4188, 0.4098], ["O", 0.3014, 0.4477, 0.5107], ["B", 0.7863, 0.8813, 0.3502], ["O", 0.9506, 0.063, 0.1926], ["O", 0.8074, 0.8711, 0.239], ["O", 0.4714, 0.1532, 0.4989], ["O", 0.6198, 0.5399, 0.1866], ["Al", 0.7016, 0.9861, 0.7415], ["Al", 0.2381, 0.908, 0.7774], ["B", 0.9834, 0.6299, 0.8168], ["O", 0.6318, 0.3458, 0.7826], ["O", 0.1495, 0.2129, 0.1794], ["O", 0.4716, 0.232, 0.8523], ["O", 0.3507, 0.1558, 0.6603], ["B", 0.4656, 0.2808, 0.2601], ["O", 0.6973, 0.0229, 0.8998], ["O", 0.6395, 0.2512, 0.9617], ["Al", 0.7856, 0.325, 0.4821], ["O", 0.976, 0.2188, 0.786], ["B", 0.927, 0.1779, 0.5509], ["O", 0.0941, 0.6519, 0.8097], ["O", 0.191, 0.6341, 0.0378], ["B", 0.1842, 0.1208, 0.4486], ["O", 0.371, 0.8542, 0.1816], ["O", 0.2369, 0.8299, 0.8999], ["O", 0.3404, 0.6171, 0.8442], ["B", 0.8218, 0.0327, 0.916], ["O", 0.9036, 0.6781, 0.7416], ["B", 0.8259, 0.923, 0.5393], ["O", 0.2717, 0.1899, 0.4797], ["O", 0.9214, 0.4125, 0.7632], ["Al", 0.0705, 0.1073, 0.2574], ["O", 0.8461, 0.9582, 0.4246], ["O", 0.1354, 0.8148, 0.1159], ["Al", 0.9383, 0.707, 0.5746], ["O", 0.3677, 0.567, 0.223], ["O", 0.7148, 0.8342, 0.7952], ["O", 0.0946, 0.1508, 0.9618], ["O", 0.2595, 0.037, 0.0633], ["O", 0.5082, 0.7185, 0.4826], ["O", 0.5731, 0.2599, 0.2087], ["O", 0.7202, 0.4279, 0.5774], ["O", 0.6158, 0.7898, 0.0179], ["O", 0.1768, 0.8222, 0.3778], ["Al", 0.9745, 0.2234, 0.9434], ["Al", 0.4387, 0.4147, 0.4792], ["O", 0.6947, 0.582, 0.6899], ["B", 0.936, 0.3065, 0.7206], ["Al", 0.587, 0.44, 0.6736], ["O", 0.2524, 0.6226, 0.5956], ["Al", 0.6069, 0.727, 0.3757], ["O", 0.5463, 0.9524, 0.2101], ["O", 0.9929, 0.3255, 0.2159], ["O", 0.0902, 0.1599, 0.3952], ["B", 0.7106, 0.554, 0.2512], ["O", 0.5323, 0.7498, 0.243], ["O", 0.6819, 0.6354, 0.905], ["B", 0.6352, 0.0236, 0.2315], ["O", 0.3059, 0.2177, 0.9679], ["B", 0.2465, 0.547, 0.5066], ["O", 0.1987, 0.0036, 0.4663]]}, "structure_after_r2scan": {"lattice_angstrom": [[11.546, -0.029, 0.13], [-0.029, 11.84, -0.415], [0.13, -0.415, 11.616]], "sites_fractional": [["B", 0.1862, 0.7294, 0.6196], ["O", 0.8657, 0.0135, 0.7976], ["O", 0.6974, 0.8364, 0.4009], ["Al", 0.7481, 0.6962, 0.7822], ["B", 0.3597, 0.1621, 0.5576], ["Al", 0.4857, 0.6162, 0.1684], ["O", 0.4629, 0.345, 0.3515], ["O", 0.9206, 0.3796, 0.9508], ["B", 0.1474, 0.6947, 0.1252], ["O", 0.6658, 0.2109, 0.5192], ["O", 0.3292, 0.0282, 0.8432], ["Al", 0.4269, 0.5261, 0.9207], ["O", 0.4009, 0.4001, 0.9754], ["O", 0.5011, 0.6287, 0.0125], ["B", 0.6704, 0.2764, 0.2357], ["O", 0.4541, 0.6837, 0.6757], ["O", 0.0835, 0.7305, 0.5616], ["O", 0.1254, 0.6406, 0.2263], ["Al", 0.7474, 0.0874, 0.4631], ["O", 0.867, 0.1865, 0.465], ["O", 0.9526, 0.6782, 0.4008], ["O", 0.7032, 0.614, 0.3509], ["B", 0.4952, 0.6429, 0.5665], ["O", 0.9294, 0.5647, 0.885], ["O", 0.709, 0.3273, 0.3352], ["B", 0.1829, 0.9344, 0.3747], ["O", 0.9829, 0.075, 0.5923], ["Al", 0.2255, 0.5295, 0.2535], ["O", 0.8412, 0.5872, 0.5423], ["O", 0.1794, 0.3985, 0.2071], ["Al", 0.7001, 0.89, 0.9506], ["O", 0.8597, 0.8349, 0.5881], ["Al", 0.848, 0.9755, 0.1455], ["B", 0.3963, 0.2875, 0.9501], ["B", 0.7633, 0.5298, 0.6036], ["B", 0.9372, 0.4488, 0.8663], ["O", 0.8179, 0.5114, 0.2234], ["B", 0.5502, 0.2262, 0.5352], ["Al", 0.7178, 0.1643, 0.0367], ["O", 0.7499, 0.0029, 0.5916], ["B", 0.5997, 0.6958, 0.9786], ["Al", 0.4391, 0.1023, 0.7721], ["Al", 0.8571, 0.5623, 0.3818], ["O", 0.2299, 0.8162, 0.6852], ["B", 0.1003, 0.3162, 0.1981], ["O", 0.8483, 0.9302, 0.9921], ["O", 0.1163, 0.0163, 0.8139], ["O", 0.1648, 0.9901, 0.2768], ["Al", 0.2758, 0.1638, 0.1387], ["O", 0.9951, 0.2797, 0.5928], ["O", 0.3743, 0.1882, 0.2428], ["O", 0.7584, 0.2692, 0.1524], ["O", 0.8657, 0.1372, 0.9784], ["B", 0.4751, 0.8566, 0.1969], ["O", 0.5218, 0.5281, 0.5501], ["Al", 0.8562, 0.3663, 0.2408], ["B", 0.419, 0.6108, 0.7522], ["Al", 0.2057, 0.6918, 0.9018], ["B", 0.5917, 0.2846, 0.8629], ["Al", 0.9975, 0.0673, 0.738], ["Al", 0.2095, 0.1035, 0.9258], ["Al", 0.1029, 0.7014, 0.3797], ["O", 0.7, 0.0417, 0.1327], ["O", 0.1894, 0.5767, 0.4058], ["O", 0.569, 0.0447, 0.7347], ["Al", 0.244, 0.8905, 0.08], ["O", 0.51, 0.3305, 0.5841], ["O", 0.481, 0.5136, 0.7727], ["O", 0.6728, 0.0614, 0.3358], ["O", 0.8882, 0.4145, 0.3928], ["O", 0.2985, 0.4528, 0.5088], ["B", 0.7879, 0.8802, 0.3446], ["O", 0.9376, 0.0706, 0.2093], ["O", 0.8123, 0.8661, 0.2315], ["O", 0.4677, 0.15, 0.5008], ["O", 0.6157, 0.5425, 0.1764], ["Al", 0.705, 0.9884, 0.7442], ["Al", 0.2322, 0.915, 0.7991], ["B", 0.9778, 0.6395, 0.812], ["O", 0.6302, 0.3506, 0.7831], ["O", 0.1425, 0.2054, 0.2075], ["O", 0.4686, 0.2397, 0.858], ["O", 0.3495, 0.1517, 0.6697], ["B", 0.4621, 0.2576, 0.2712], ["O", 0.7015, 0.0346, 0.9138], ["O", 0.6448, 0.2536, 0.9551], ["Al", 0.7882, 0.3197, 0.4667], ["O", 0.9779, 0.2156, 0.7838], ["B", 0.9776, 0.1712, 0.527], ["O", 0.0898, 0.6681, 0.8116], ["O", 0.196, 0.6307, 0.0331], ["B", 0.1814, 0.1166, 0.4692], ["O", 0.3746, 0.8509, 0.1423], ["O", 0.2407, 0.8366, 0.9243], ["O", 0.3369, 0.6235, 0.8425], ["B", 0.8348, 0.031, 0.9171], ["O", 0.9006, 0.6891, 0.7385], ["B", 0.8274, 0.9249, 0.5386], ["O", 0.2635, 0.1932, 0.498], ["O", 0.965, 0.4115, 0.7514], ["Al", 0.0629, 0.0984, 0.2757], ["O", 0.853, 0.9539, 0.4236], ["O", 0.1279, 0.8064, 0.1222], ["Al", 0.9347, 0.7102, 0.5694], ["O", 0.3649, 0.5598, 0.2198], ["O", 0.706, 0.842, 0.7986], ["O", 0.1112, 0.207, 0.9657], ["O", 0.2324, 0.0359, 0.06], ["O", 0.5067, 0.7124, 0.4827], ["O", 0.5655, 0.2358, 0.2059], ["O", 0.7318, 0.4197, 0.5786], ["O", 0.6049, 0.8052, 0.0221], ["O", 0.1835, 0.8223, 0.3779], ["Al", 0.9732, 0.2432, 0.9434], ["Al", 0.4379, 0.4133, 0.4823], ["O", 0.696, 0.5798, 0.6905], ["B", 0.9801, 0.3015, 0.7075], ["Al", 0.5913, 0.4394, 0.6747], ["O", 0.2472, 0.6285, 0.5999], ["Al", 0.6014, 0.7315, 0.3706], ["O", 0.5365, 0.9535, 0.2224], ["O", 0.9863, 0.325, 0.18], ["O", 0.0732, 0.1534, 0.4282], ["B", 0.7071, 0.5538, 0.2421], ["O", 0.5199, 0.753, 0.2416], ["O", 0.6795, 0.6492, 0.9056], ["B", 0.6325, 0.0199, 0.2347], ["O", 0.327, 0.2143, 0.0033], ["B", 0.2431, 0.5509, 0.5066], ["O", 0.2029, 0.0039, 0.4746]]}, "run_times": ["r²SCAN and HSE06 on the channel's crystal in our DFT code (4 atoms): 11 s on 16 vCPUs (Intel Xeon).", "melt, quench and vibrations of the glass with PET-MAD, 6 runs (130 atoms): 977 to 2,703 s each on 4 vCPUs (AMD EPYC, Intel Xeon).", "r²SCAN relaxation of the glass in our DFT code, 6 runs (130 atoms): 220 to 573 s each on 16 vCPUs (AMD EPYC, Intel Xeon).", "levels of the glass in our DFT code, once with HSE06 and twice with dielectric-dependent PBE0, 6 runs (130 atoms): 246 to 554 s each on 16 vCPUs (AMD EPYC, Intel Xeon).", "melt and quench of the insulator on the channel with PET-MAD, 10 runs (312 atoms): 1,243 to 1,884 s each on 16 vCPUs (AMD EPYC).", "r²SCAN relaxation of the stack in our DFT code, 10 runs (402 atoms): 347 to 809 s each on 16 vCPUs (AMD EPYC, Intel Xeon)."]}